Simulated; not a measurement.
{"formula": "Si2ON2", "space_group": "Cmc2_1", "property": "Pockels effect", "method": {"name": "r²SCAN perturbation theory for χ⁽²⁾, the Raman tensors, the Born charges and the vibrations at Γ, in a clamped cell at 0 K and at low optical frequency", "program": "The DFT code for χ⁽²⁾, the Raman tensors and the refractive indices, 0.2.0 for the vibrations, the Born charges and the clamped permittivity, and 0.2.0 for the crystal's structure, with our own scripts for combining those by Veithen, Gonze and Ghosez's formula", "known_error": "In our tests on ten bulk crystals with gaps over 1.5 eV in r²SCAN, a main entry was typically 16% from the measured one and 0.6 to 1.3 times it, but three or four times off against films of AlN and GaN, and other entries were rougher."}, "notes": ["r is in Voigt's notation, with x, y and z along a, b and c. Symmetry gives the entries that aren't listed, and all change sign in the inverted crystal.", "Each largest value is over all polarisations of the light and directions of the field. The field's sense, which isn't given, is the one that makes r positive, and its parts' signs follow that.", "A field E changes the refractive index n by −n³rE/2.", "The remaining notes are on the crystal's structure and ground state.", "The gap in r²SCAN is typically 20 to 30% too narrow, by our tests."], "structure": {"cell": {"a": 8.885, "b": 5.502, "c": 4.856}, "sites": [["Si", "8b", 0.1768, 0.1506, 0], ["O", "4a", 0, 0.2108, 0.0513], ["N", "8b", 0.2183, 0.1241, 0.6552]], "relaxed_in": "r²SCAN", "starting_structure": "a measured one from the Crystallography Open Database"}, "values": {"largest_r_pm_per_V": 0.59, "largest_n3r_pm_per_V": 3.48, "largest_n3r_over_the_permittivity_along_the_field_pm_per_V": 0.55, "of_the_largest_r": {"light_polarised": "along b", "field": "along c", "electrons_part_pm_per_V": 0.38, "ions_part_pm_per_V": 0.21, "clamped_permittivity_along_the_field": 6.42, "vibrations_that_give_most": [{"frequency_cm-1": 892, "part_pm_per_V": -0.1, "kinetic_energy": "71% on N and 29% on Si"}, {"frequency_cm-1": 253, "part_pm_per_V": 0.09, "kinetic_energy": "45% on O, 33% on N and 22% on Si"}, {"frequency_cm-1": 185, "part_pm_per_V": 0.08, "kinetic_energy": "59% on O, 27% on N and 14% on Si"}]}, "of_the_largest_n3r_over_the_permittivity": {"light_polarised": "at θ = 67° from z and φ = 90° from x", "field": "at θ = 39° from z and φ = 90° from x", "refractive_index": 1.808, "r_pm_per_V": 0.58, "electrons_part_pm_per_V": 0.39, "ions_part_pm_per_V": 0.19, "clamped_permittivity_along_the_field": 6.28, "vibrations_that_give_most": [{"frequency_cm-1": 185, "part_pm_per_V": 0.06, "kinetic_energy": "59% on O, 27% on N and 14% on Si"}, {"frequency_cm-1": 436, "part_pm_per_V": 0.05, "kinetic_energy": "54% on N, 23% on O and 23% on Si"}]}, "r_pm_per_V": {"r23": -0.59, "r42": -0.48, "r33": 0.22, "r51": -0.16, "r13": -0.09}, "electrons_parts_pm_per_V": {"r23": -0.38, "r42": -0.37, "r33": 0.23, "r51": -0.21, "r13": -0.23}, "ions_parts_pm_per_V": {"r23": -0.21, "r42": -0.12, "r33": -0.01, "r51": 0.04, "r13": 0.14}, "refractive_indices_for_light_polarised": {"along a": 1.733, "along b": 1.803, "along c": 1.838}}, "measured": ["Measured: refractive index 1.855 (sinoite, at 589 nm, greatest principal value).", "Measured: refractive index 1.74 (sinoite, at 589 nm, least principal value).", "Measured: refractive index 1.74 (at 589 nm, least principal value).", "Measured: refractive index 1.855 (at 589 nm, middle principal value)."], "ground_state": {"method": "r²SCAN", "program": "dft", "energy_above_hull_meV_per_atom": 0, "magnetic_order": "none"}, "notes_on_the_results": {"notes": ["The electrons' response keeps r²SCAN's own gap, which is about 5.6 eV on its k-mesh, though a mesh can miss the band edges. The cell is clamped, as above its acoustic resonances, so the part that a piezoelectric strain adds is left out.", "The product n³r is largest for about the same light and field as r.", "The structure was relaxed with older ones. The vibrations and the Born charges have the older ones too."]}, "run_times": {"this_property": ["r²SCAN DFPT Γ-point phonons, permittivity and Born charges with their ground state (10 atoms, 72 k-points, 288-point k-mesh for the field's response in a reduced basis): 71 s on 16 vCPUs (AMD EPYC).", "r²SCAN DFPT Raman tensors and χ⁽²⁾ with their ground state (10 atoms, 36 k-points, further k-points of its own for the field's response): 50 s on 16 vCPUs (Intel Xeon).", "Together these used 32 vCPU-minutes."]}}